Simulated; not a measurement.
{"series": "Ions by the loss of OH from TaFₙ(OH), in the gas", "what_changes": "the number of F ligands, n", "about": "These values are gathered from the members' own records, and the series may have further members that aren't given here. A pair of members is compared in the methods that have both. The methods disagree on it if two put it in opposite orders, each by more than any stated margin, and it's otherwise too close to tell if one is within that margin. Signs are counted likewise. A percentage is null where the mean size is within the margin. Agreement between methods doesn't show that they're right.", "quantities": [{"quantity": "the threshold at 0 K of dissociative attachment, with the electron on what is lost, in eV", "methods_and_checks": ["A threshold is the least energy that an electron has to bring for the parts at rest, with no barrier or resonance calculated, and a negative one means that the step gives out energy. Single points in PySCF, in a triple-zeta basis with diffuse functions (quadruple zeta for CCSD(T)), on ωB97X-D3(BJ) structures, with a shared spin–orbit shift and, unless the value is vertical, zero-point energy. A member may never have been made. Each ion has the lowest form that any start reached. Other isomers weren't searched for, and may lie lower. Thresholds of attachment aren't checked against measurements."], "members": [{"member": "e⁻ + Ta(OH) → Ta + OH⁻", "note": "The spin–orbit shift, which is only rough for a transition metal's ions, is 0.30 eV for this value. In the reference determinant of CCSD(T), Ta(OH) is a mixture of spins (⟨S²⟩ is 2.20, against 2.00 for a pure triplet), which makes CCSD(T) and B2GP-PLYP-D3(BJ) less sure. Its own record has more doubts.", "ωB97M-V": 2.97, "PBE0-D3(BJ)": 3.13, "r²SCAN-D4": 3.15, "B2GP-PLYP-D3(BJ)": 2.95, "CCSD(T)": 3.01}, {"member": "e⁻ + TaF(OH) → TaF + OH⁻", "note": "The methods disagree on the spin of TaF(OH): the doublet is lower in ωB97M-V, by up to 0.16 eV. The relaxed TaF(OH) is taken as the quartet in every method. In the reference determinant of CCSD(T), TaF is a mixture of spins (⟨S²⟩ is 2.16, against 2.00 for a pure triplet), which makes CCSD(T) and B2GP-PLYP-D3(BJ) less sure.", "ωB97M-V": 3.59, "PBE0-D3(BJ)": 4.02, "r²SCAN-D4": 4.2, "B2GP-PLYP-D3(BJ)": 3.83, "CCSD(T)": 3.61}, {"member": "e⁻ + TaF2(OH) → TaF2 + OH⁻", "note": "The methods disagree on the spin of TaF2: the doublet is lower in ωB97M-V, by up to 0.05 eV. The relaxed TaF2 is taken as the quartet in every method.", "ωB97M-V": 3.99, "PBE0-D3(BJ)": 3.74, "r²SCAN-D4": 3.75, "B2GP-PLYP-D3(BJ)": 3.9, "CCSD(T)": 3.82}, {"member": "e⁻ + TaF3(OH) → TaF3 + OH⁻", "ωB97M-V": 2.95, "PBE0-D3(BJ)": 3.17, "r²SCAN-D4": 3.31, "B2GP-PLYP-D3(BJ)": 3.01, "CCSD(T)": 2.86}, {"member": "e⁻ + TaF4(OH) → TaF4 + OH⁻", "ωB97M-V": 3.27, "PBE0-D3(BJ)": 3.31, "r²SCAN-D4": 3.38, "B2GP-PLYP-D3(BJ)": 3.32, "CCSD(T)": 3.24}], "agreement": {"margin": 0.05, "all methods": {"on_each_member's_sign": {"agree": 5, "disagree": 0}, "on_each_pair's_order": {"agree": 8, "disagree": 2}}, "PBE0-D3(BJ) against ωB97M-V": {"on_each_member's_sign": {"agree": 5, "disagree": 0}, "on_each_pair's_order": {"agree": 8, "disagree": 1, "too_close_to_tell": 1}, "mean_difference": 0.12, "mean_absolute_difference_as_percent_of_the_mean_size": 6.6, "mean_absolute_difference_in_changes_between_members_as_percent_of_their_mean_size": 57.0}, "r²SCAN-D4 against ωB97M-V": {"on_each_member's_sign": {"agree": 5, "disagree": 0}, "on_each_pair's_order": {"agree": 8, "disagree": 1, "too_close_to_tell": 1}, "mean_difference": 0.204, "mean_absolute_difference_as_percent_of_the_mean_size": 8.9, "mean_absolute_difference_in_changes_between_members_as_percent_of_their_mean_size": 72.2}, "B2GP-PLYP-D3(BJ) against ωB97M-V": {"on_each_member's_sign": {"agree": 5, "disagree": 0}, "on_each_pair's_order": {"agree": 9, "disagree": 0, "too_close_to_tell": 1}, "mean_difference": 0.048, "mean_absolute_difference_as_percent_of_the_mean_size": 2.7, "mean_absolute_difference_in_changes_between_members_as_percent_of_their_mean_size": 27.4}, "CCSD(T) against ωB97M-V": {"on_each_member's_sign": {"agree": 5, "disagree": 0}, "on_each_pair's_order": {"agree": 9, "disagree": 0, "too_close_to_tell": 1}, "mean_difference": -0.046, "mean_absolute_difference_as_percent_of_the_mean_size": 2.1, "mean_absolute_difference_in_changes_between_members_as_percent_of_their_mean_size": 19.6}}}, {"quantity": "the threshold at 0 K of dissociative ionisation, in eV", "methods_and_checks": ["A threshold is the least energy that an electron has to bring for the parts at rest, with no barrier or resonance calculated, and a negative one means that the step gives out energy. Single points in PySCF, in a triple-zeta basis with diffuse functions (quadruple zeta for CCSD(T)), on ωB97X-D3(BJ) structures, with a shared spin–orbit shift and, unless the value is vertical, zero-point energy. A member may never have been made. Each ion has the lowest form that any start reached. Other isomers weren't searched for, and may lie lower. The check that follows covers only the members that are marked as within it. On 16 measured thresholds of dissociative ionisation (of halomethanes, three hydrides and three carbonyls), ωB97M-V is off by a mean of 0.25 eV (2.1%), which passes the limit of 3% that was set beforehand, as do its trends."], "members": [{"member": "e⁻ + Ta(OH) → Ta⁺ + OH + 2 e⁻", "note": "In the reference determinant of CCSD(T), Ta(OH) is a mixture of spins (⟨S²⟩ is 2.20, against 2.00 for a pure triplet), which makes CCSD(T) and B2GP-PLYP-D3(BJ) less sure. One determinant may give only part of the spin–orbit lowering of the free Ta⁺, so thresholds that produce it may be too high.", "ωB97M-V": 12.39, "PBE0-D3(BJ)": 12.1, "r²SCAN-D4": 12.01, "B2GP-PLYP-D3(BJ)": 12.3, "CCSD(T)": 12.43}, {"member": "e⁻ + TaF(OH) → TaF⁺ + OH + 2 e⁻", "note": "The methods disagree on the spin of TaF(OH): the doublet is lower in ωB97M-V, by up to 0.16 eV. The relaxed TaF(OH) is taken as the quartet in every method.", "ωB97M-V": 13.04, "PBE0-D3(BJ)": 13.04, "r²SCAN-D4": 13.14, "B2GP-PLYP-D3(BJ)": 13.14, "CCSD(T)": 13.11}, {"member": "e⁻ + TaF2(OH) → TaF2⁺ + OH + 2 e⁻", "ωB97M-V": 13.68, "PBE0-D3(BJ)": 13.42, "r²SCAN-D4": 13.39, "B2GP-PLYP-D3(BJ)": 13.67, "CCSD(T)": 13.71}, {"member": "e⁻ + TaF3(OH) → TaF3⁺ + OH + 2 e⁻", "ωB97M-V": 12.94, "PBE0-D3(BJ)": 12.85, "r²SCAN-D4": 12.9, "B2GP-PLYP-D3(BJ)": 12.93, "CCSD(T)": 12.91}], "agreement": {"margin": 0.05, "all methods": {"on_each_member's_sign": {"agree": 4, "disagree": 0}, "on_each_pair's_order": {"agree": 6, "disagree": 0}}, "PBE0-D3(BJ) against ωB97M-V": {"on_each_member's_sign": {"agree": 4, "disagree": 0}, "on_each_pair's_order": {"agree": 6, "disagree": 0}, "mean_difference": -0.16, "mean_absolute_difference_as_percent_of_the_mean_size": 1.2, "mean_absolute_difference_in_changes_between_members_as_percent_of_their_mean_size": 26.2}, "r²SCAN-D4 against ωB97M-V": {"on_each_member's_sign": {"agree": 4, "disagree": 0}, "on_each_pair's_order": {"agree": 6, "disagree": 0}, "mean_difference": -0.152, "mean_absolute_difference_as_percent_of_the_mean_size": 1.6, "mean_absolute_difference_in_changes_between_members_as_percent_of_their_mean_size": 42.6}, "B2GP-PLYP-D3(BJ) against ωB97M-V": {"on_each_member's_sign": {"agree": 4, "disagree": 0}, "on_each_pair's_order": {"agree": 6, "disagree": 0}, "mean_difference": -0.0025, "mean_absolute_difference_as_percent_of_the_mean_size": 0.4, "mean_absolute_difference_in_changes_between_members_as_percent_of_their_mean_size": 14.4}, "CCSD(T) against ωB97M-V": {"on_each_member's_sign": {"agree": 4, "disagree": 0}, "on_each_pair's_order": {"agree": 6, "disagree": 0}, "mean_difference": 0.0275, "mean_absolute_difference_as_percent_of_the_mean_size": 0.3, "mean_absolute_difference_in_changes_between_members_as_percent_of_their_mean_size": 7.8}}}, {"quantity": "the threshold at 0 K of dissociative attachment, with the electron on what remains, in eV", "methods_and_checks": ["A threshold is the least energy that an electron has to bring for the parts at rest, with no barrier or resonance calculated, and a negative one means that the step gives out energy. Single points in PySCF, in a triple-zeta basis with diffuse functions (quadruple zeta for CCSD(T)), on ωB97X-D3(BJ) structures, with a shared spin–orbit shift and, unless the value is vertical, zero-point energy. A member may never have been made. Each ion has the lowest form that any start reached. Other isomers weren't searched for, and may lie lower. Thresholds of attachment aren't checked against measurements."], "members": [{"member": "e⁻ + Ta(OH) → Ta⁻ + OH", "note": "In the reference determinant of CCSD(T), Ta(OH) is a mixture of spins (⟨S²⟩ is 2.20, against 2.00 for a pure triplet), which makes CCSD(T) and B2GP-PLYP-D3(BJ) less sure. One determinant may give only part of the spin–orbit lowering of the free Ta⁻, so thresholds that produce it may be too high.", "ωB97M-V": 4.9, "PBE0-D3(BJ)": 4.56, "r²SCAN-D4": 4.54, "B2GP-PLYP-D3(BJ)": 4.9, "CCSD(T)": 4.81}, {"member": "e⁻ + TaF(OH) → TaF⁻ + OH", "note": "The methods disagree on the spin of TaF(OH): the doublet is lower in ωB97M-V, by up to 0.16 eV. The relaxed TaF(OH) is taken as the quartet in every method.", "ωB97M-V": 4.75, "PBE0-D3(BJ)": 4.9, "r²SCAN-D4": 5.02, "B2GP-PLYP-D3(BJ)": 5.02, "CCSD(T)": 4.82}, {"member": "e⁻ + TaF2(OH) → TaF2⁻ + OH", "note": "The methods disagree on the spin of TaF2⁻: the singlet is lower in r²SCAN-D4, by up to 0.10 eV. The relaxed TaF2⁻ is taken as the triplet in every method.", "ωB97M-V": 4.17, "PBE0-D3(BJ)": 4.11, "r²SCAN-D4": 4.29, "B2GP-PLYP-D3(BJ)": 4.25, "CCSD(T)": 4.14}, {"member": "e⁻ + TaF3(OH) → TaF3⁻ + OH", "ωB97M-V": 3.96, "PBE0-D3(BJ)": 4.0, "r²SCAN-D4": 4.16, "B2GP-PLYP-D3(BJ)": 4.01, "CCSD(T)": 3.88}], "agreement": {"margin": 0.05, "all methods": {"on_each_member's_sign": {"agree": 4, "disagree": 0}, "on_each_pair's_order": {"agree": 5, "disagree": 1}}, "PBE0-D3(BJ) against ωB97M-V": {"on_each_member's_sign": {"agree": 4, "disagree": 0}, "on_each_pair's_order": {"agree": 5, "disagree": 1}, "mean_difference": -0.0525, "mean_absolute_difference_as_percent_of_the_mean_size": 3.3, "mean_absolute_difference_in_changes_between_members_as_percent_of_their_mean_size": 46.2}, "r²SCAN-D4 against ωB97M-V": {"on_each_member's_sign": {"agree": 4, "disagree": 0}, "on_each_pair's_order": {"agree": 5, "disagree": 1}, "mean_difference": 0.0575, "mean_absolute_difference_as_percent_of_the_mean_size": 5.3, "mean_absolute_difference_in_changes_between_members_as_percent_of_their_mean_size": 57.9}, "B2GP-PLYP-D3(BJ) against ωB97M-V": {"on_each_member's_sign": {"agree": 4, "disagree": 0}, "on_each_pair's_order": {"agree": 5, "disagree": 1}, "mean_difference": 0.1, "mean_absolute_difference_as_percent_of_the_mean_size": 2.2, "mean_absolute_difference_in_changes_between_members_as_percent_of_their_mean_size": 24.7}, "CCSD(T) against ωB97M-V": {"on_each_member's_sign": {"agree": 4, "disagree": 0}, "on_each_pair's_order": {"agree": 5, "disagree": 0, "too_close_to_tell": 1}, "mean_difference": -0.0325, "mean_absolute_difference_as_percent_of_the_mean_size": 1.5, "mean_absolute_difference_in_changes_between_members_as_percent_of_their_mean_size": 15.6}}}]}